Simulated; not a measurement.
{"formula": "Ba3MgGa3", "space_group": "P6_3/mmc", "property": "magnetic ground state among collinear orders", "method": {"name": "r²SCAN", "program": "dft", "known_error": "On metals with no moment on V to Ni or in an f shell in our tests, it told rightly whether a magnet has a net moment or is an antiferromagnet in 4 of 7, gave moments to 7 of 18 that have no magnetic order, and made weak magnets' moments several times too large. Its competing phases and elements may have used any of our builds. Put on one zero, their energies agreed within 0.13 meV per atom in nine of ten, but about one magnetic run in fifty ended in another state."}, "notes": ["The moments are spins alone, and a site's is that within a sphere whose radius is about 0.4 of its atom's shortest bond.", "A label such as Ba1 counts that element's sites, in the structure's order.", "The polarisation is averaged over about 0.1 eV."], "caution": "Some of these results are doubtful; see the notes after them.", "values": {"magnetic_order": "ferromagnetic", "kind_of_order_is_decided_in_this_method": true, "net_moment_μB_per_formula_unit": 0.54, "magnetisation_T": 0.027, "site_moments_μB": {"Ba1": 0.06, "Mg": 0.06}, "spin_polarisation_at_fermi_level_percent": 18, "list_of_orders": [{"order": "parallel spins", "energy_meV_per_magnetic_atom": 0}, {"order": "no moments", "energy_meV_per_magnetic_atom": 7.7}]}, "structure": {"cell": {"a": 5.782, "c": 16.329}, "sites": [["Ba", "2b", 0, 0, 0.25], ["Ba", "4f", "1/3", "2/3", 0.602], ["Mg", "2a", 0, 0, 0], ["Ga", "2c", "1/3", "2/3", 0.25], ["Ga", "4f", "1/3", "2/3", 0.1016]], "relaxed_in": "r²SCAN", "starting_structure": "a calculated one from the Alexandria database"}, "ground_state": {"method": "r²SCAN", "program": "dft", "energy_above_hull_meV_per_atom": 85}, "notes_on_the_results": {"notes": ["By their coarse meshes of k-points, the list's energies can be several meV off.", "The crystal's relaxation moved far from the starting structure.", "The crystal's relaxation began in space group Cmcm with 14 atoms in the primitive cell, and ended within 0.03 Å of the higher symmetry of space group P6_3/mmc.", "DFT often gives a metal weak moments that the real one lacks, so this one's may not be real.", "This is the lowest state found from six collinear starts. The list's distances and energies, per magnetic atom, are from rougher runs with fewer k-points, on the structure relaxed from parallel spins. With the two compared states relaxed and with the full k-points, the best other state lies 7.7 meV per magnetic atom higher. Most of the moment lies outside the spheres of the atoms that count as magnetic, so these energies aren't couplings between those atoms' spins. The atoms that count as magnetic here are 1/3 of the Ba and all of the Mg."]}}